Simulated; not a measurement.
{"formula": "CeN", "space_group": "Fm-3m", "property": "relaxed structure and ground state", "method": {"name": "r²SCAN0", "program": "dft", "in_general": "The crystal is relaxed with density functional theory in a plane-wave PAW code, using r²SCAN0, a hybrid of r²SCAN with a quarter of exact exchange, with spin. DFT starts from a learned potential's guess (PET-MAD or PET-OMat) where that lies near the starting structure, and from the starting structure too where the guess goes far. A few collinear magnetic orders are tried wherever a moment survives, and the relaxation keeps the starting symmetry unless such an order lowers it. All this is at 0 K, for perfectly ordered crystals, without zero-point energy, spin–orbit coupling, a Hubbard U or long-range dispersion forces. Here r²SCAN relaxes each crystal first and searches its magnetic orders. r²SCAN0 then relaxes it again on a coarser k-mesh, and its energy is corrected to the usual mesh by the change that r²SCAN shows between the two. In HSE06, where we tested it, that leaves an error of about 2 meV per atom in an insulator, and up to 20 in a metal. Where both functionals give a crystal no moments and a gap of over 0.15 eV, and r²SCAN shows that the coarser mesh displaces its structure, that is corrected in the same way.", "caveats": ["Elemental Ce has several states of the f electrons in r²SCAN0, and we haven't checked that the lowest is found. So a formation energy is less sure than usual."]}, "notes": ["Ce's 4f electrons are in the valence. Functionals often place such levels poorly, and we haven't tested r²SCAN0 on them.", "Elemental Ce has several states of the f electrons in r²SCAN0, and we haven't checked that the lowest is found. So a formation energy is less sure than usual."], "caution": "Some of these results are doubtful; see the notes after them.", "structure": {"cell": {"a": 5.199}, "sites": [["Ce", "4a", 0, 0, 0], ["N", "4b", 0.5, 0.5, 0.5]], "relaxed_in": "r²SCAN0", "starting_structure": "a measured one from the Crystallography Open Database", "before_relaxation": {"space_group": "Fm-3m", "cell": {"a": 5.011}, "sites": [["Ce", "4a", 0, 0, 0], ["N", "4b", 0.5, 0.5, 0.5]]}}, "values": {"volume_Å3_per_atom": 17.57, "density_g_per_cm3": 7.28, "formation_energy_eV_per_atom": -1.721, "band_gap_eV": 1.63, "least_direct_gap_eV": 1.64, "magnetic_order": "antiferromagnetic", "net_spin_moment_μB_per_formula_unit": 0.0, "largest_atomic_spin_moment_μB": 0.95}, "measured": ["Measured at an unlisted temperature: a = 5.011 Å (Wyckoff, Crystal Structures, volume 1, 1963; COD 9008612). The relaxed volume is 11.7% larger."], "notes_on_the_results": {"notes": ["Relaxed CeN: space group Fm-3m, 2 atoms in the primitive cell, 17.57 Å³ per atom, 7.28 g/cm³", "Neighbours: Ce has 6 N at 2.60 Å and 12 Ce at 3.68 Å [CeN₆ octahedron]. N has 6 Ce at 2.60 Å.", "Formation energy: −1.721 eV per atom, from distorted fcc Ce (space group I4/mmm, ferromagnetic in the lowest state that our search found in r²SCAN0) and N₂ molecules.", "Magnetism: antiferromagnetic, with no net moment. Spins are opposed in 1/4 of the Ce–Ce pairs at 3.68 Å and in half at 5.20 Å. The spins form (111) layers 3.0 Å apart, two up and two down. The pairs that N bridges at over 140° are Ce–N–Ce at 5.20 Å (180°), half opposed. The moments within atomic spheres, whose radii are about 0.4 of each atom's shortest bond and so grow with it, are Ce ±0.95; N ±0.04 and 0.00 μB. r²SCAN searched the magnetic orders from seven collinear starts, and its best with opposed spins was then relaxed in r²SCAN0, as were parallel spins. In r²SCAN0 it lies 0.7 meV per Ce below them, which is too little to rank them. r²SCAN ranked the orders without a gap, which changes the couplings, so an order that wasn't tried in r²SCAN0 may lie lower. In r²SCAN itself, the best order with opposed spins lies 2.7 meV per Ce above parallel spins.", "r²SCAN0 began from r²SCAN's result, and ran on a coarser k-mesh. r²SCAN makes this crystal a metal, unlike r²SCAN0, so it can't correct the energy for that mesh, which may leave it off by a few meV per atom.", "r²SCAN had relaxed the crystal to 16.39 Å³ per atom.", "Band gap (r²SCAN0): 1.63 eV, indirect. The least direct gap is 1.64 eV. That is in the zone of the magnetic cell, which is 4 times as large as the crystal's primitive cell and folds its bands. On this structure r²SCAN has no gap."]}, "run_times": {"this_calculation": ["r²SCAN single point, 14 runs: from 2 s (2 atoms, 12×12×12 k-mesh, light settings) to 70 s (8 atoms, 432 k-points, spin-polarised) on 4 vCPUs, summing to 4.8 min.", "r²SCAN single point, 3 runs (8 atoms, spin-polarised): from 11 s (675 k-points) to 49 s (2,000 k-points) on 16 vCPUs, summing to 91 s.", "r²SCAN relaxation, 3 runs (2 atoms, spin-polarised): from 25 s (19×19×19 k-mesh, 4 steps) to 42 s (14×14×14 k-mesh, 5 steps) on 4 vCPUs, summing to 98 s.", "r²SCAN relaxation (4 atoms, 4,000 k-points, spin-polarised, 5 steps): 89 s on 16 vCPUs (Intel Xeon).", "r²SCAN+U single point, 17 runs: from 1 s (2 atoms, 7×7×7 k-mesh, light settings) to 40 s (8 atoms, 432 k-points, spin-polarised) on 4 vCPUs, summing to 2.3 min.", "r²SCAN+U search for the lowest filling of the orbitals, 2 runs (spin-polarised, light settings): 2 s (2 atoms, 4×4×4 k-mesh) and 4 s (8 atoms, 16 k-points) on 4 vCPUs (AMD EPYC).", "r²SCAN0 single point, 5 runs (spin-polarised): from 72 s (2 atoms, 12×12×12 k-mesh) to 6.6 min (8 atoms, 432 k-points) on 16 vCPUs (AMD EPYC), summing to 19 min.", "PBEsol+U single point, 4 runs (spin-polarised): from 2 s (2 atoms, 4×4×4 k-mesh) to 19 s (8 atoms, 16 k-points) on 4 vCPUs, summing to 37 s.", "PBEsol+U search for the lowest filling of the orbitals (2 atoms, 4×4×4 k-mesh, spin-polarised, light settings): 8 s on 4 vCPUs (AMD EPYC).", "r²SCAN0 relaxation, 2 runs (spin-polarised, 5 steps): 7.9 min (2 atoms, 12×12×12 k-mesh) and 16 min (8 atoms, 432 k-points) on 16 vCPUs (AMD EPYC).", "r²SCAN single point with band energies (8 atoms, 675 k-points, bands at 165 k-points, spin-polarised): 31 s on 16 vCPUs (Intel Xeon).", "r²SCAN0 single point with band energies (8 atoms, 121 k-points, bands at 7 k-points, spin-polarised): 3.7 min on 16 vCPUs (AMD EPYC).", "Together these used 14 vCPU-hours."]}}